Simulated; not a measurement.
{"material": "amorphous SiO₂/largely crystalline HfO₂ with an oxide layer of 75% La and 25% Sm", "family": "dipole layers between amorphous silica and largely crystalline hafnia", "design": {"dopant": "La", "codopant": "Sm", "share": 25}, "added_cations_1e14_per_cm2": {"La": 5.44, "Sm": 1.81}, "method": "Learned potentials made this structure. NEP89 quenched the two films, and PET-MAD relaxed them, and then, with every mass set to 25 u, melted the middle of the stack at 5000 K, held it at 3200 K for 4.5 ps, cooled it to 1400 K in 9 ps and then to 100 K, and relaxed it. r²SCAN in our DFT code at 500 eV (PAW, Γ point, dipole correction) then relaxed it for up to 12 steps, towards 0.12 eV/Å. Atoms tagged 0 stayed where the potentials put them, and those tagged 2 moved as one body. The undoped stacks' and crystalline oxides' values were calculated beforehand in our DFT code, with the same PAW files. A threshold shift is the vacuum step of a blank, which is the same stack with a layer of HfO₂, less this stack's. The learned potential is poor for open 4f shells, so it melted Y in place of Sm, and only the DFT relaxation tells the two apart. There Sm is trivalent, with its 4f electrons held in the core, so their levels are left out of the gap.", "check_against_measurements": "This method missed its check: for six elements, differences between mean shifts were 0.32 V off, where 0.25 was allowed and predicting no change gives 0.44. That supports a large change's direction, and not its size. The other quantities are unchecked. No measured shift was compared for Sm.", "limits": "There is no silicon channel, gate metal or fixed charge, and the layer was put at the interface by hand. The potentials have no explicit long-range electrostatics. PET-MAD's energies favour large dipoles more than r²SCAN's do, so it probably exaggerates differences between layers. The slab's free faces can set its gap. The melt's height is fixed by an assumed volume for each oxide, which the added thickness mostly repeats.", "note": "This is one small glass. Its step scatters from glass to glass by 0.6 to 1.2 V, depending on the layer, so only the mean of many is a prediction. A state's shares are as our DFT code divides it among the atoms, and another division would give other shares.", "caution": "Some of these results are doubtful; see the notes after them.", "zero_of_the_shifts": "The blank only adds HfO₂ to HfO₂, which should shift nothing, yet its vacuum step lies 0.26 ± 0.05 V from that of the stack with no layer, for an unknown cause. So the zero of these shifts is unsure by about that much, and those from the blank were mostly more negative than the measured ones.", "threshold_shift_of_all_cells_V": {"mean": -0.629, "standard_error": 0.072, "cells": 127, "mean_from_the_stack_with_no_layer": -0.373}, "r2SCAN": {"vacuum_step_hafnia_less_silica_eV": -1.089, "slab_gap_eV": 4.155, "highest_filled_state_shares": {"Si": 0.01, "O": 0.94, "Hf": 0.04, "Sm": 0.0, "La": 0.02}, "lowest_empty_state_shares": {"Si": 0.01, "O": 0.46, "Hf": 0.38, "Sm": 0.01, "La": 0.14}, "threshold_shift_V": -0.307, "largest_force_left_eV_per_angstrom": 0.102, "dopants": {"La": {"effective_coordination_number": 4.89, "oxygen_bond_angstrom": 2.404, "share_of_its_oxygens_on_Si": 0.46, "share_of_its_oxygens_on_Hf": 0.61}, "Sm": {"effective_coordination_number": 5.96, "oxygen_bond_angstrom": 2.351, "share_of_its_oxygens_on_Si": 0.69, "share_of_its_oxygens_on_Hf": 0.54}}, "Si_O_Si_bridges": 39, "oxygens_on_one_Si": 18, "O_O_bonds": 0}, "structure_from_the_learned_potentials": {"cell_angstrom": [10.5, 10.5, 29.0], "elements": "Si O O Si O O O O O O O O O O Si O O O O Si O Si O Si O O O Si O O Si O Si Si O O O O O Si O O Si Si Si Si Si O O O O O O Si Si O O O Si Si Si Si O O O O O O Si Si O O O O Hf O O Hf Hf O O Hf O O O O O Hf Hf O O Hf Hf O O Hf O O O O O Hf O O O Hf Hf Hf O O Hf O O O Hf O O O O O O O O Hf O Hf Hf Hf Hf O O O O O O O O Hf Hf Hf Hf O O O O O Sm O La O O O La O La O Sm La O O La La O O", "tags": "10011111001101001000000010101101100110010001010000011001001111001111100122122122222111111222112121112121222112121222112211221121211122121222111111111111111111111111", "positions_angstrom": [[5.699, 4.417, 9.341], [6.033, 1.217, 6.101], [3.886, 8.082, 8.417], [3.674, 2.804, 10.912], [10.323, 8.545, 13.515], [8.515, 3.276, 12.686], [9.317, 7.664, 10.032], [6.683, 3.157, 8.953], [4.447, 2.524, 7.827], [1.002, 2.716, 5.064], [4.788, 2.036, 11.761], [8.995, 0.478, 13.32], [8.086, 0.843, 7.786], [1.178, 8.075, 9.328], [3.244, 1.565, 8.357], [6.092, 9.52, 7.633], [6.677, 5.167, 13.132], [9.304, 9.105, 7.836], [6.905, 5.936, 5.829], [1.547, 9.244, 5.668], [5.449, 5.414, 8.08], [9.769, 4.477, 8.296], [0.288, 3.91, 7.196], [2.596, 6.413, 5.791], [6.064, 10.159, 12.725], [10.462, 9.365, 5.388], [10.323, 10.213, 10.052], [6.982, 0.121, 6.803], [8.752, 5.648, 11.555], [4.275, 3.94, 9.946], [2.14, 1.703, 5.679], [7.961, 1.401, 10.456], [5.761, 5.936, 11.993], [4.805, 9.402, 8.604], [7.857, 9.764, 5.735], [9.214, 3.044, 8.895], [4.231, 5.502, 12.392], [8.753, 5.523, 7.606], [1.642, 5.239, 5.193], [1.67, 1.999, 16.763], [5.622, 3.816, 5.928], [9.032, 7.354, 5.772], [8.516, 5.862, 6.042], [10.335, 10.19, 13.881], [4.952, 2.414, 6.277], [9.945, 6.31, 10.694], [9.152, 8.893, 6.2], [4.192, 6.049, 5.771], [2.104, 0.169, 5.127], [2.278, 7.878, 5.086], [9.487, 4.816, 5.181], [2.779, 1.866, 9.886], [2.358, 1.123, 15.643], [5.515, 5.344, 6.444], [2.284, 7.912, 8.168], [5.255, 9.458, 10.185], [2.138, 6.531, 7.346], [2.01, 1.713, 7.315], [10.152, 8.831, 9.253], [3.186, 4.464, 13.135], [8.338, 4.86, 12.917], [7.922, 2.051, 8.979], [3.814, 0.082, 8.195], [1.738, 9.137, 7.271], [10.413, 5.231, 9.548], [10.447, 10.068, 15.491], [6.244, 5.338, 10.559], [3.725, 9.15, 12.422], [5.236, 9.087, 11.812], [0.465, 4.179, 5.606], [3.65, 2.209, 5.329], [5.807, 7.544, 11.961], [7.282, 10.069, 23.87], [2.034, 3.058, 23.887], [2.08, 8.161, 19.802], [2.034, 10.062, 23.875], [4.477, 6.555, 23.936], [7.389, 8.307, 19.726], [5.906, 3.058, 22.396], [9.721, 3.062, 23.933], [7.281, 3.065, 23.863], [0.661, 10.063, 22.403], [9.723, 6.565, 23.927], [3.786, 3.517, 14.311], [9.451, 4.87, 17.809], [0.783, 8.529, 18.306], [6.124, 1.153, 18.169], [9.036, 3.032, 16.917], [2.07, 4.84, 19.837], [2.034, 6.565, 23.886], [4.477, 3.052, 23.931], [0.663, 3.064, 22.412], [4.719, 2.61, 18.772], [0.785, 3.124, 20.262], [10.046, 4.812, 22.118], [9.966, 9.98, 17.472], [2.07, 8.31, 21.923], [5.514, 3.936, 17.555], [1.277, 10.089, 20.327], [4.354, 5.516, 15.952], [7.318, 8.312, 21.918], [5.624, 3.901, 15.52], [10.045, 8.314, 22.112], [0.518, 3.05, 16.201], [2.073, 4.815, 21.93], [8.576, 8.313, 23.5], [3.326, 1.305, 23.508], [1.915, 1.448, 19.819], [6.288, 6.589, 20.144], [7.32, 4.82, 21.914], [4.904, 9.952, 18.006], [4.477, 10.055, 23.934], [0.792, 6.523, 20.249], [9.723, 10.063, 23.926], [8.573, 1.313, 23.497], [7.317, 1.313, 21.912], [9.176, 8.159, 16.882], [8.827, 7.016, 19.299], [10.045, 1.316, 22.113], [4.79, 1.306, 22.112], [3.561, 8.542, 18.502], [7.618, 8.271, 14.665], [4.795, 4.809, 22.121], [3.326, 8.305, 23.509], [2.78, 3.004, 17.448], [10.385, 6.699, 17.885], [8.573, 4.812, 23.5], [9.336, 7.409, 14.9], [5.908, 10.058, 22.401], [3.375, 6.377, 19.969], [7.578, 3.813, 15.863], [8.639, 10.047, 19.166], [2.07, 1.317, 21.924], [4.794, 8.306, 22.118], [6.143, 2.9, 20.218], [7.283, 6.564, 23.88], [3.634, 0.828, 18.946], [0.664, 6.563, 22.409], [5.912, 6.559, 22.406], [3.329, 4.806, 23.514], [7.438, 1.156, 19.708], [6.151, 10.023, 20.258], [8.528, 2.635, 18.876], [6.263, 8.425, 18.039], [3.333, 3.229, 20.049], [5.926, 2.003, 14.538], [2.096, 4.909, 15.968], [9.076, 5.598, 14.134], [4.772, 6.484, 18.137], [8.718, 0.999, 16.759], [1.768, 5.648, 17.998], [1.085, 0.308, 13.038], [1.954, 7.655, 12.901], [4.888, 10.133, 16.059], [10.289, 1.468, 11.354], [0.753, 6.559, 11.568], [6.916, 1.708, 12.426], [8.054, 4.825, 19.71], [2.089, 5.426, 13.792], [2.589, 3.451, 11.964], [3.791, 0.837, 14.006], [7.13, 10.275, 15.296], [0.918, 1.087, 17.955], [0.496, 6.56, 15.914]]}, "structure_after_r2SCAN": {"cell_angstrom": [10.5, 10.5, 29.0], "elements": "Si O O Si O O O O O O O O O O Si O O O O Si O Si O Si O O O Si O O Si O Si Si O O O O O Si O O Si Si Si Si Si O O O O O O Si Si O O O Si Si Si Si O O O O O O Si Si O O O O Hf O O Hf Hf O O Hf O O O O O Hf Hf O O Hf Hf O O Hf O O O O O Hf O O O Hf Hf Hf O O Hf O O O Hf O O O O O O O O Hf O Hf Hf Hf Hf O O O O O O O O Hf Hf Hf Hf O O O O O Sm O La O O O La O La O Sm La O O La La O O", "tags": "10011111001101001000000010101101100110010001010000011001001111001111100122122122222111111222112121112121222112121222112211221121211122121222111111111111111111111111", "positions_angstrom": [[5.729, 4.392, 9.31], [6.033, 1.217, 6.101], [3.886, 8.082, 8.417], [3.68, 2.799, 10.863], [10.296, 8.523, 13.306], [8.693, 3.287, 12.594], [9.333, 7.702, 10.035], [6.697, 3.131, 8.901], [4.447, 2.524, 7.827], [1.002, 2.716, 5.064], [4.767, 1.993, 11.703], [9.015, 0.474, 13.229], [8.086, 0.843, 7.786], [1.183, 8.083, 9.325], [3.244, 1.565, 8.357], [6.092, 9.52, 7.633], [6.751, 5.079, 13.082], [9.304, 9.105, 7.836], [6.905, 5.936, 5.829], [1.547, 9.244, 5.668], [5.449, 5.414, 8.08], [9.769, 4.477, 8.296], [0.288, 3.91, 7.196], [2.596, 6.413, 5.791], [6.114, 10.11, 12.706], [10.462, 9.365, 5.388], [10.376, 10.258, 9.988], [6.982, 0.121, 6.803], [8.78, 5.712, 11.548], [4.304, 3.93, 9.915], [2.14, 1.703, 5.679], [8.022, 1.394, 10.415], [5.857, 5.893, 11.94], [4.805, 9.402, 8.604], [7.857, 9.764, 5.735], [9.232, 3.046, 8.889], [4.329, 5.451, 12.297], [8.753, 5.523, 7.606], [1.642, 5.239, 5.193], [1.684, 1.9, 16.59], [5.622, 3.816, 5.928], [9.032, 7.354, 5.772], [8.516, 5.862, 6.042], [10.34, 10.145, 13.731], [4.952, 2.414, 6.277], [9.977, 6.344, 10.667], [9.152, 8.893, 6.2], [4.192, 6.049, 5.771], [2.104, 0.169, 5.127], [2.278, 7.878, 5.086], [9.487, 4.816, 5.181], [2.751, 1.868, 9.869], [2.354, 0.964, 15.515], [5.515, 5.344, 6.444], [2.284, 7.912, 8.168], [5.294, 9.45, 10.166], [2.138, 6.531, 7.346], [2.01, 1.713, 7.315], [10.166, 8.857, 9.244], [3.235, 4.477, 13.02], [8.435, 4.849, 12.874], [7.946, 2.046, 8.954], [3.814, 0.082, 8.195], [1.738, 9.137, 7.271], [10.416, 5.243, 9.531], [10.436, 9.922, 15.334], [6.342, 5.27, 10.52], [3.79, 9.119, 12.373], [5.304, 9.042, 11.775], [0.465, 4.179, 5.606], [3.65, 2.209, 5.329], [5.881, 7.501, 11.893], [7.302, 10.011, 23.672], [2.054, 3.0, 23.689], [2.094, 8.097, 19.62], [2.054, 10.005, 23.677], [4.497, 6.497, 23.738], [7.389, 8.248, 19.534], [5.926, 3.0, 22.197], [9.741, 3.004, 23.735], [7.301, 3.008, 23.665], [0.681, 10.006, 22.205], [9.743, 6.507, 23.729], [3.789, 3.514, 14.202], [9.562, 4.771, 17.66], [0.79, 8.474, 18.147], [6.132, 1.101, 17.968], [9.087, 2.95, 16.754], [2.098, 4.788, 19.66], [2.054, 6.507, 23.687], [4.498, 2.995, 23.733], [0.683, 3.007, 22.214], [4.735, 2.563, 18.585], [0.817, 3.069, 20.066], [10.067, 4.755, 21.92], [9.978, 9.903, 17.336], [2.09, 8.253, 21.725], [5.535, 3.944, 17.428], [1.289, 10.035, 20.137], [4.43, 5.532, 15.772], [7.338, 8.255, 21.72], [5.674, 3.905, 15.381], [10.065, 8.256, 21.914], [0.536, 2.928, 15.987], [2.093, 4.758, 21.732], [8.596, 8.256, 23.302], [3.346, 1.248, 23.31], [1.936, 1.394, 19.63], [6.279, 6.551, 19.947], [7.34, 4.763, 21.716], [4.894, 9.904, 17.832], [4.497, 9.998, 23.736], [0.791, 6.465, 20.053], [9.743, 10.006, 23.728], [8.593, 1.255, 23.299], [7.337, 1.256, 21.714], [9.144, 8.11, 16.757], [8.807, 6.932, 19.107], [10.066, 1.258, 21.915], [4.81, 1.248, 21.914], [3.555, 8.506, 18.317], [7.614, 8.159, 14.525], [4.815, 4.752, 21.922], [3.346, 8.247, 23.311], [2.789, 2.911, 17.275], [10.396, 6.645, 17.742], [8.593, 4.755, 23.302], [9.377, 7.421, 14.775], [5.928, 10.001, 22.203], [3.392, 6.332, 19.823], [7.624, 3.764, 15.744], [8.643, 9.983, 19.006], [2.09, 1.26, 21.726], [4.814, 8.249, 21.92], [6.156, 2.827, 20.033], [7.303, 6.506, 23.681], [3.648, 0.784, 18.762], [0.684, 6.506, 22.21], [5.932, 6.502, 22.208], [3.349, 4.748, 23.316], [7.439, 1.096, 19.516], [6.151, 9.967, 20.061], [8.536, 2.565, 18.697], [6.277, 8.398, 17.838], [3.364, 3.184, 19.863], [5.91, 1.995, 14.503], [2.084, 4.837, 15.801], [9.141, 5.558, 14.118], [4.754, 6.466, 17.925], [8.75, 0.928, 16.592], [1.846, 5.669, 17.847], [1.107, 0.278, 12.929], [1.988, 7.7, 12.83], [4.872, 10.049, 15.887], [10.36, 1.536, 11.284], [0.807, 6.546, 11.506], [6.978, 1.729, 12.403], [7.966, 4.76, 19.464], [2.15, 5.474, 13.632], [2.587, 3.473, 11.877], [3.834, 0.79, 13.895], [7.136, 10.152, 15.202], [0.917, 1.022, 17.789], [0.534, 6.592, 15.778]]}, "notes_on_the_results": {"known_limit": "Where our DFT code holds a lanthanide's 4f shell in the core, it uses pslibrary's PAW files with an added f projector. That projector was set by agreement with VASP, so a repeat in VASP isn't wholly independent. "}, "run_times": ["melt and quench of 2 cells with the learned potential PET-MAD, 64 runs (164 atoms): 2,258 to 6,462 s each on 4 vCPUs (AMD EPYC, Intel Xeon).", "r²SCAN relaxation in our DFT code, 128 runs (164 atoms): 135 to 974 s each on 16 vCPUs (AMD EPYC, Intel Xeon).", "HSE06 single point in our DFT code, 4 runs (164 atoms): 419 to 680 s each on 16 vCPUs (AMD EPYC, Intel Xeon)."]}